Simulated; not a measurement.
{"formula": "Ni4Fe4PdS8", "space_group": "F-43m", "property": "plasma frequency and Fermi velocity", "method": {"name": "r²SCAN", "program": "The DFT code and BoltzTraP2 26.3.1", "known_error": "In our tests on 28 metals, its plasma frequencies missed the measured ones by 13% in the median and were mostly too high, most of all in the magnets Fe and FeSn, at 1.7 and 2.6 times the measured."}, "notes": ["BoltzTraP2 interpolated the bands from 865 irreducible k-points. The sums over the Fermi surface are at 300 K, without spin–orbit coupling, averaged over magnetic domains. The plasma frequency is Drude's, unscreened. All electrons are taken to have one mean free path λ, which isn't calculated. Correlations that make electrons heavier are left out.", "These are the figures of the magnetic order that is given, and can change much with that order.", "The remaining notes are on the crystal's structure and ground state.", "r²SCAN can give a metal moments that are too large, or that the real one lacks, and can choose the wrong order."], "caution": "The crystal's structure or ground state is in some doubt; see the notes after the results.", "structure": {"cell": {"a": 10.3}, "sites": [["Ni", "16e", 0.3722, 0.3722, 0.3722], ["Fe", "16e", 0.6236, 0.6236, 0.6236], ["Pd", "4a", 0, 0, 0], ["S", "4c", 0.25, 0.25, 0.25], ["S", "4d", 0.75, 0.75, 0.75], ["S", "24f", 0.247, 0, 0]], "relaxed_in": "r²SCAN", "starting_structure": "a calculated one from the Alexandria database"}, "values": {"plasma_frequency_eV": 1.38, "rms_fermi_velocity_1e5_m_per_s": 1.88, "resistivity_times_mean_free_path_1e-16_ohm_m2": 52.3}, "ground_state": {"method": "r²SCAN", "program": "dft", "energy_above_hull_meV_per_atom": 7, "magnetic_order": "antiferromagnetic"}, "notes_on_the_results": {"notes": ["On their own k-mesh, these sums have 0.33 states per eV and atom at the Fermi level.", "The remaining notes are on the crystal's structure and ground state.", "In its magnetic order, a distortion strains the crystal by up to 0.9% and shifts atoms by up to 0.07 Å, which is averaged out in the structure that is given."]}, "run_times": {"this_property": ["r²SCAN single point with band energies, 8 runs (17 atoms, 432 k-points, spin-polarised): from 42 s (bands at 64 k-points) to 2.4 min (bands at 320 k-points) on 16 vCPUs (AMD EPYC), summing to 15 min.", "BoltzTraP2, band interpolation and Boltzmann transport, 4 runs (17 atoms, 16 bands): from 7 s (64 irreducible k-points) to 15 s (865 irreducible k-points) on 4 vCPUs (AMD EPYC), summing to 38 s.", "Together these used 4.0 vCPU-hours."]}}